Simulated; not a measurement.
{"material": "amorphous Ca₀.₈Ta₀.₂O₁.₁₁N₀.₁₂ on GaN", "family": "amorphous insulators on GaN and silicon carbide", "design": {"channel": "GaN", "host": "Ca", "guest": "Ta", "share": 0.2, "nitrogen": 0.1}, "what": "one periodic stack of amorphous Ca₀.₈Ta₀.₂O₁.₁₁N₀.₁₂ and GaN(0001), with two interfaces", "formula": "Ca40Ga120Ta10H18N126O65", "method": "Quenched from the melt with the learned potential PET-MAD, and partly relaxed in r²SCAN with the channel's inner planes held. The barriers use this stack's line-up, HSE06 edges for the channel, and dielectric-dependent PBE0 edges for the vibrating glass. The channel is two mirrored halves, whose backs are capped with hydrogen and face each other across a gap.", "check_against_measurements": {"summary": "Barriers for holes were compared with 18 photoemission values from three groups, mostly of simple oxides on GaN. A change of insulator within one group's values was 0.63 eV off, against 1.03 eV for predicting no change, but among the metal oxides alone it was hardly better than predicting no change. Barriers for electrons failed the same check (1.6 eV off, no better than no change), and oxynitrides, the interface's own dipole and the other properties are unchecked.", "properties": {"barrier for holes": {"bar": "missed, with an error in a change of 0.63 eV, where 0.5 was allowed and predicting no change gives 1.03", "least_change_taken_as_resolved": "0.65 eV"}}, "failed": {"barrier for electrons": "an error in a change of 1.63 eV, against a bar of 0.50 and 1.60 for predicting no change"}}, "known_limit": "Against 12 measured cases on GaN and SiC, ten of this method's conduction edges were within about 0.8 eV, as often high as low. MgO's was about 3 eV too low, and that of an oxide of Al and Ti 1.5 eV too high. So a change in the barrier for electrons between insulators was no better than predicting none.", "caveats": ["By our own rule, a cell is partly crystallised if its cations' strongest Bragg peak is over half a perfect crystal's. Glassy ones have 0.15 to 0.4 of it, and some lie between.", "The hybrid's gaps of these glasses can miss those of real films by about 2 eV either way. Silica's is 9.9 eV against a measured 8.9 (Afanas'ev and Stesmans, 2000), and MgO's barriers on GaN are 2.3 eV for holes and 0.1 for electrons, against a measured 1.2 and 2.8 (Supardan and colleagues, 2019)."], "quench_ps": 13.8, "partly_crystallised": false, "strongest_bragg_peak_of_the_cations": 0.352, "barriers_ev": {"electrons": 1.305, "holes": 0.251}, "r2scan_gap_at_one_k_point_ev": 2.091, "largest_force_left_ev_angstrom": 0.639, "structure_from_learned_potential": {"lattice_angstrom": [[9.567, 5.524, 0.0], [-9.567, 5.524, 0.0], [0.0, 0.0, 51.056]], "sites_fractional": [["Ga", 0.0193, 0.5008, 0.5483], ["Ga", 0.1696, 0.8381, 0.5492], ["Ga", 0.9986, 0.9978, 0.5501], ["Ga", 0.1678, 0.3507, 0.5471], ["Ga", 0.3222, 0.6526, 0.5479], ["Ga", 0.3418, 0.1697, 0.5539], ["Ga", 0.5071, 0.4962, 0.5405], ["Ga", 0.6597, 0.8259, 0.552], ["Ga", 0.4982, 0.9937, 0.5499], ["Ga", 0.6797, 0.3378, 0.551], ["Ga", 0.8454, 0.6699, 0.5523], ["Ga", 0.8318, 0.1584, 0.5511], ["N", 0.1702, 0.6743, 0.5354], ["N", 0.335, 0.0049, 0.5376], ["N", 0.1701, 0.1755, 0.5403], ["N", 0.343, 0.4997, 0.5344], ["N", 0.4938, 0.8217, 0.5373], ["N", 0.5071, 0.3292, 0.5369], ["N", 0.6749, 0.6649, 0.5378], ["N", 0.8285, 0.9906, 0.5376], ["N", 0.6677, 0.1643, 0.5377], ["N", 0.8485, 0.5061, 0.5383], ["N", 0.0022, 0.8354, 0.5368], ["N", 0.9926, 0.3252, 0.5356], ["Ga", 0.1667, 0.6682, 0.4978], ["Ga", 0.3338, 0.0007, 0.4993], ["Ga", 0.1675, 0.1672, 0.5], ["Ga", 0.3332, 0.5004, 0.4964], ["Ga", 0.4998, 0.8323, 0.4991], ["Ga", 0.5004, 0.3289, 0.4981], ["Ga", 0.6711, 0.6702, 0.4984], ["Ga", 0.8328, 0.9992, 0.4994], ["Ga", 0.6672, 0.1663, 0.4995], ["Ga", 0.8353, 0.5013, 0.4995], ["Ga", 0.0001, 0.8333, 0.4989], ["Ga", 0.9973, 0.3315, 0.4979], ["N", 0.0, 0.5, 0.4861], ["N", 0.1667, 0.8333, 0.4861], ["N", 0.0, 0.0, 0.4861], ["N", 0.1667, 0.3333, 0.4861], ["N", 0.3333, 0.6667, 0.4861], ["N", 0.3333, 0.1667, 0.4861], ["N", 0.5, 0.5, 0.4861], ["N", 0.6667, 0.8333, 0.4861], ["N", 0.5, 0.0, 0.4861], ["N", 0.6667, 0.3333, 0.4861], ["N", 0.8333, 0.6667, 0.4861], ["N", 0.8333, 0.1667, 0.4861], ["Ga", 0.0, 0.5, 0.4478], ["Ga", 0.1667, 0.8333, 0.4478], ["Ga", 0.0, 0.0, 0.4478], ["Ga", 0.1667, 0.3333, 0.4478], ["Ga", 0.3333, 0.6667, 0.4478], ["Ga", 0.3333, 0.1667, 0.4478], ["Ga", 0.5, 0.5, 0.4478], ["Ga", 0.6667, 0.8333, 0.4478], ["Ga", 0.5, 0.0, 0.4478], ["Ga", 0.6667, 0.3333, 0.4478], ["Ga", 0.8333, 0.6667, 0.4478], ["Ga", 0.8333, 0.1667, 0.4478], ["N", 0.1667, 0.6667, 0.4353], ["N", 0.3333, 1.0, 0.4353], ["N", 0.1667, 0.1667, 0.4353], ["N", 0.3333, 0.5, 0.4353], ["N", 0.5, 0.8333, 0.4353], ["N", 0.5, 0.3333, 0.4353], ["N", 0.6667, 0.6667, 0.4353], ["N", 0.8333, 1.0, 0.4353], ["N", 0.6667, 0.1667, 0.4353], ["N", 0.8333, 0.5, 0.4353], ["N", 0.0, 0.8333, 0.4353], ["N", 1.0, 0.3333, 0.4353], ["Ga", 0.1667, 0.6667, 0.3969], ["Ga", 0.3333, 1.0, 0.3969], ["Ga", 0.1667, 0.1667, 0.3969], ["Ga", 0.3333, 0.5, 0.3969], ["Ga", 0.5, 0.8333, 0.3969], ["Ga", 0.5, 0.3333, 0.3969], ["Ga", 0.6667, 0.6667, 0.3969], ["Ga", 0.8333, 1.0, 0.3969], ["Ga", 0.6667, 0.1667, 0.3969], ["Ga", 0.8333, 0.5, 0.3969], ["Ga", 0.0, 0.8333, 0.3969], ["Ga", 1.0, 0.3333, 0.3969], ["N", 0.0, 0.5, 0.3844], ["N", 0.1667, 0.8333, 0.3844], ["N", 0.0, 0.0, 0.3844], ["N", 0.1667, 0.3333, 0.3844], ["N", 0.3333, 0.6667, 0.3844], ["N", 0.3333, 0.1667, 0.3844], ["N", 0.5, 0.5, 0.3844], ["N", 0.6667, 0.8333, 0.3844], ["N", 0.5, 0.0, 0.3844], ["N", 0.6667, 0.3333, 0.3844], ["N", 0.8333, 0.6667, 0.3844], ["N", 0.8333, 0.1667, 0.3844], ["Ga", 0.0, 0.5, 0.3461], ["Ga", 0.1667, 0.8333, 0.3461], ["Ga", 0.0, 0.0, 0.3461], ["Ga", 0.1667, 0.3333, 0.3461], ["Ga", 0.3333, 0.6667, 0.3461], ["Ga", 0.3333, 0.1667, 0.3461], ["Ga", 0.5, 0.5, 0.3461], ["Ga", 0.6667, 0.8333, 0.3461], ["Ga", 0.5, 0.0, 0.3461], ["Ga", 0.6667, 0.3333, 0.3461], ["Ga", 0.8333, 0.6667, 0.3461], ["Ga", 0.8333, 0.1667, 0.3461], ["N", 0.1667, 0.6667, 0.3335], ["N", 0.3333, 1.0, 0.3335], ["N", 0.1667, 0.1667, 0.3335], ["N", 0.3333, 0.5, 0.3335], ["N", 0.5, 0.8333, 0.3335], ["N", 0.5, 0.3333, 0.3335], ["N", 0.6667, 0.6667, 0.3335], ["N", 0.8333, 1.0, 0.3335], ["N", 0.6667, 0.1667, 0.3335], ["N", 0.8333, 0.5, 0.3335], ["N", 0.0, 0.8333, 0.3335], ["N", 1.0, 0.3333, 0.3335], ["H", 0.3333, 1.0, 0.3136], ["H", 0.1667, 0.1667, 0.3136], ["H", 0.3333, 0.5, 0.3136], ["H", 0.5, 0.8333, 0.3136], ["H", 0.6667, 0.6667, 0.3136], ["H", 0.6667, 0.1667, 0.3136], ["H", 0.8333, 0.5, 0.3136], ["H", 0.0, 0.8333, 0.3136], ["H", 1.0, 0.3333, 0.3136], ["Ga", 0.004, 0.5069, 0.9975], ["Ga", 0.168, 0.8361, 0.9991], ["Ga", 0.9993, 0.9976, 0.0], ["Ga", 0.1627, 0.3318, 0.0094], ["Ga", 0.3289, 0.6615, 0.9999], ["Ga", 0.3392, 0.1685, 0.9999], ["Ga", 0.5006, 0.5005, 0.997], ["Ga", 0.6764, 0.8381, 0.9982], ["Ga", 0.5001, 0.9866, 0.9971], ["Ga", 0.6648, 0.325, 0.9971], ["Ga", 0.8328, 0.6627, 0.006], ["Ga", 0.8396, 0.1689, 0.9993], ["N", 0.167, 0.6709, 0.0125], ["N", 0.337, 0.0006, 0.0117], ["N", 0.1688, 0.165, 0.0128], ["N", 0.334, 0.497, 0.0135], ["N", 0.502, 0.824, 0.0122], ["N", 0.5031, 0.3359, 0.0112], ["N", 0.6665, 0.6654, 0.012], ["N", 0.8384, 0.0024, 0.0131], ["N", 0.6661, 0.1586, 0.0114], ["N", 0.8312, 0.4942, 0.012], ["N", 0.9998, 0.8314, 0.013], ["N", 0.0002, 0.3411, 0.0139], ["Ga", 0.1666, 0.6671, 0.0504], ["Ga", 0.3349, 0.9998, 0.0501], ["Ga", 0.1674, 0.1642, 0.0518], ["Ga", 0.3364, 0.5026, 0.0517], ["Ga", 0.5007, 0.833, 0.0501], ["Ga", 0.5014, 0.3345, 0.0498], ["Ga", 0.6649, 0.6669, 0.0508], ["Ga", 0.8333, 0.0002, 0.0507], ["Ga", 0.6657, 0.1648, 0.0496], ["Ga", 0.8327, 0.4969, 0.0508], ["Ga", 0.0015, 0.834, 0.0515], ["Ga", 0.997, 0.3343, 0.0519], ["N", 0.0, 0.5, 0.0634], ["N", 0.1667, 0.8333, 0.0634], ["N", 0.0, 0.0, 0.0634], ["N", 0.1667, 0.3333, 0.0634], ["N", 0.3333, 0.6667, 0.0634], ["N", 0.3333, 0.1667, 0.0634], ["N", 0.5, 0.5, 0.0634], ["N", 0.6667, 0.8333, 0.0634], ["N", 0.5, 0.0, 0.0634], ["N", 0.6667, 0.3333, 0.0634], ["N", 0.8333, 0.6667, 0.0634], ["N", 0.8333, 0.1667, 0.0634], ["Ga", 0.0, 0.5, 0.1017], ["Ga", 0.1667, 0.8333, 0.1017], ["Ga", 0.0, 0.0, 0.1017], ["Ga", 0.1667, 0.3333, 0.1017], ["Ga", 0.3333, 0.6667, 0.1017], ["Ga", 0.3333, 0.1667, 0.1017], ["Ga", 0.5, 0.5, 0.1017], ["Ga", 0.6667, 0.8333, 0.1017], ["Ga", 0.5, 0.0, 0.1017], ["Ga", 0.6667, 0.3333, 0.1017], ["Ga", 0.8333, 0.6667, 0.1017], ["Ga", 0.8333, 0.1667, 0.1017], ["N", 0.1667, 0.6667, 0.1143], ["N", 0.3333, 1.0, 0.1143], ["N", 0.1667, 0.1667, 0.1143], ["N", 0.3333, 0.5, 0.1143], ["N", 0.5, 0.8333, 0.1143], ["N", 0.5, 0.3333, 0.1143], ["N", 0.6667, 0.6667, 0.1143], ["N", 0.8333, 1.0, 0.1143], ["N", 0.6667, 0.1667, 0.1143], ["N", 0.8333, 0.5, 0.1143], ["N", 0.0, 0.8333, 0.1143], ["N", 1.0, 0.3333, 0.1143], ["Ga", 0.1667, 0.6667, 0.1526], ["Ga", 0.3333, 1.0, 0.1526], ["Ga", 0.1667, 0.1667, 0.1526], ["Ga", 0.3333, 0.5, 0.1526], ["Ga", 0.5, 0.8333, 0.1526], ["Ga", 0.5, 0.3333, 0.1526], ["Ga", 0.6667, 0.6667, 0.1526], ["Ga", 0.8333, 1.0, 0.1526], ["Ga", 0.6667, 0.1667, 0.1526], ["Ga", 0.8333, 0.5, 0.1526], ["Ga", 0.0, 0.8333, 0.1526], ["Ga", 1.0, 0.3333, 0.1526], ["N", 0.0, 0.5, 0.1651], ["N", 0.1667, 0.8333, 0.1651], ["N", 0.0, 0.0, 0.1651], ["N", 0.1667, 0.3333, 0.1651], ["N", 0.3333, 0.6667, 0.1651], ["N", 0.3333, 0.1667, 0.1651], ["N", 0.5, 0.5, 0.1651], ["N", 0.6667, 0.8333, 0.1651], ["N", 0.5, 0.0, 0.1651], ["N", 0.6667, 0.3333, 0.1651], ["N", 0.8333, 0.6667, 0.1651], ["N", 0.8333, 0.1667, 0.1651], ["Ga", 0.0, 0.5, 0.2035], ["Ga", 0.1667, 0.8333, 0.2035], ["Ga", 0.0, 0.0, 0.2035], ["Ga", 0.1667, 0.3333, 0.2035], ["Ga", 0.3333, 0.6667, 0.2035], ["Ga", 0.3333, 0.1667, 0.2035], ["Ga", 0.5, 0.5, 0.2035], ["Ga", 0.6667, 0.8333, 0.2035], ["Ga", 0.5, 0.0, 0.2035], ["Ga", 0.6667, 0.3333, 0.2035], ["Ga", 0.8333, 0.6667, 0.2035], ["Ga", 0.8333, 0.1667, 0.2035], ["N", 0.1667, 0.6667, 0.216], ["N", 0.3333, 1.0, 0.216], ["N", 0.1667, 0.1667, 0.216], ["N", 0.3333, 0.5, 0.216], ["N", 0.5, 0.8333, 0.216], ["N", 0.5, 0.3333, 0.216], ["N", 0.6667, 0.6667, 0.216], ["N", 0.8333, 1.0, 0.216], ["N", 0.6667, 0.1667, 0.216], ["N", 0.8333, 0.5, 0.216], ["N", 0.0, 0.8333, 0.216], ["N", 1.0, 0.3333, 0.216], ["H", 0.3333, 1.0, 0.236], ["H", 0.1667, 0.1667, 0.236], ["H", 0.3333, 0.5, 0.236], ["H", 0.5, 0.8333, 0.236], ["H", 0.6667, 0.6667, 0.236], ["H", 0.6667, 0.1667, 0.236], ["H", 0.8333, 0.5, 0.236], ["H", 0.0, 0.8333, 0.236], ["H", 1.0, 0.3333, 0.236], ["O", 0.261, 0.6871, 0.7698], ["O", 0.4681, 0.0398, 0.6342], ["Ca", 0.4261, 0.1752, 0.777], ["O", 0.2562, 0.7691, 0.7159], ["N", 0.5301, 0.9533, 0.7016], ["Ca", 0.2407, 0.478, 0.6547], ["Ca", 0.66, 0.2309, 0.8267], ["O", 0.7021, 0.1408, 0.9145], ["O", 0.7662, 0.0577, 0.655], ["O", 0.0637, 0.2837, 0.6312], ["Ca", 0.261, 0.4091, 0.9484], ["O", 0.2886, 0.253, 0.6405], ["O", 0.661, 0.2972, 0.9625], ["O", 0.855, 0.3411, 0.8556], ["Ca", 0.9941, 0.3309, 0.7204], ["Ca", 0.0892, 0.1564, 0.8803], ["Ca", 0.8885, 0.8486, 0.7909], ["Ca", 0.3326, 0.8387, 0.6121], ["O", 0.2785, 0.7697, 0.8436], ["O", 0.2038, 0.97, 0.6289], ["N", 0.3581, 0.1934, 0.5903], ["O", 0.7092, 0.8559, 0.9631], ["N", 0.5864, 0.4227, 0.7148], ["O", 0.2912, 0.9835, 0.917], ["O", 0.3832, 0.5035, 0.6859], ["O", 0.8818, 0.5975, 0.7301], ["Ca", 0.839, 0.746, 0.6649], ["O", 0.9448, 0.9164, 0.6347], ["Ca", 0.502, 0.7332, 0.9468], ["O", 0.8129, 0.3018, 0.641], ["Ta", 0.1642, 0.9973, 0.8244], ["O", 0.7348, 0.8001, 0.6954], ["Ca", 0.1509, 0.2038, 0.602], ["O", 0.745, 0.274, 0.7083], ["Ca", 0.5315, 0.7282, 0.6746], ["O", 0.0068, 0.9843, 0.5863], ["Ta", 0.9337, 0.2428, 0.6568], ["O", 0.9996, 0.5292, 0.9626], ["O", 0.0319, 0.4201, 0.6767], ["Ta", 0.3872, 0.1648, 0.6258], ["O", 0.1578, 0.8558, 0.9631], ["Ca", 0.3145, 0.5863, 0.833], ["O", 0.5143, 0.7708, 0.8149], ["Ca", 0.5077, 0.6459, 0.7813], ["Ca", 0.0837, 0.8131, 0.7274], ["Ca", 0.8546, 0.3349, 0.9416], ["O", 0.7717, 0.1258, 0.8098], ["Ta", 0.762, 0.4538, 0.7066], ["O", 0.618, 0.6275, 0.6441], ["O", 0.8498, 0.6883, 0.5891], ["Ca", 0.7581, 0.177, 0.7679], ["O", 0.1759, 0.3942, 0.8604], ["O", 0.0825, 0.6047, 0.8886], ["Ca", 0.743, 0.7234, 0.7344], ["Ca", 0.0824, 0.1279, 0.7552], ["O", 0.9996, 0.1685, 0.6854], ["O", 0.0828, 0.4959, 0.8122], ["O", 0.7038, 0.3652, 0.5857], ["Ca", 0.6197, 0.5977, 0.6027], ["O", 0.6354, 0.786, 0.5868], ["O", 0.4639, 0.995, 0.7562], ["O", 0.2955, 0.4729, 0.7946], ["Ta", 0.1311, 0.4658, 0.8911], ["Ca", 0.1333, 0.061, 0.6678], ["Ca", 0.9835, 0.266, 0.8283], ["Ca", 0.1744, 0.6922, 0.9402], ["Ca", 0.4673, 0.1663, 0.7184], ["O", 0.3082, 0.1904, 0.7424], ["O", 0.883, 0.124, 0.7412], ["N", 0.8637, 0.0779, 0.8666], ["O", 0.4752, 0.5174, 0.9626], ["O", 0.9851, 0.6871, 0.6321], ["O", 0.9065, 0.2023, 0.9662], ["Ta", 0.1538, 0.4968, 0.7761], ["Ca", 0.6729, 0.9503, 0.8381], ["O", 0.9669, 0.8897, 0.7516], ["O", 0.8436, 0.1472, 0.5863], ["O", 0.0795, 0.0825, 0.8048], ["O", 0.0274, 0.0001, 0.9649], ["O", 0.0816, 0.8437, 0.6845], ["Ta", 0.7954, 0.1882, 0.8809], ["Ca", 0.3677, 0.4154, 0.7253], ["O", 0.7118, 0.6488, 0.7775], ["O", 0.8006, 0.5216, 0.6723], ["O", 0.6024, 0.0824, 0.8621], ["O", 0.1781, 0.5016, 0.5712], ["Ca", 0.7976, 0.4743, 0.6233], ["O", 0.6522, 0.2997, 0.7852], ["Ca", 0.7986, 0.9629, 0.6112], ["O", 0.2896, 0.7059, 0.6516], ["Ca", 0.5172, 0.1124, 0.9388], ["O", 0.4979, 0.972, 0.5845], ["O", 0.1797, 0.0315, 0.8604], ["O", 0.4749, 0.9328, 0.9627], ["Ca", 0.3678, 0.8558, 0.8019], ["O", 0.0338, 0.804, 0.8178], ["Ca", 0.7803, 0.0139, 0.7029], ["Ca", 0.0502, 0.6319, 0.8434], ["Ta", 0.4352, 0.8491, 0.7312], ["O", 0.3908, 0.1389, 0.6781], ["Ta", 0.188, 0.0226, 0.9428], ["Ca", 0.323, 0.9046, 0.6746], ["O", 0.2913, 0.6183, 0.9653], ["O", 0.1179, 0.1131, 0.9208], ["O", 0.3316, 0.1649, 0.9624], ["O", 0.1507, 0.8162, 0.585], ["Ca", 0.8098, 0.5083, 0.7726], ["Ca", 0.6632, 0.1641, 0.604], ["Ca", 0.5067, 0.4148, 0.6672], ["Ta", 0.0271, 0.8411, 0.6103], ["Ca", 0.354, 0.9633, 0.8691], ["O", 0.5174, 0.7354, 0.7402], ["Ca", 0.6185, 0.1587, 0.6659], ["Ca", 0.0645, 0.636, 0.6685], ["N", 0.9861, 0.3021, 0.9056], ["Ca", 0.8803, 0.0398, 0.94], ["O", 0.9608, 0.4186, 0.7632], ["O", 0.1786, 0.3931, 0.7472], ["O", 0.2861, 0.5442, 0.914], ["O", 0.5685, 0.3179, 0.6344], ["N", 0.3493, 0.0506, 0.8152]]}, "structure_after_r2scan": {"lattice_angstrom": [[9.567, 5.524, 0.0], [-9.567, 5.524, 0.0], [0.0, 0.0, 51.056]], "sites_fractional": [["Ga", 0.0171, 0.4993, 0.5487], ["Ga", 0.1677, 0.8372, 0.5497], ["Ga", 0.9977, 0.9971, 0.5489], ["Ga", 0.1685, 0.3501, 0.5474], ["Ga", 0.3219, 0.6518, 0.5486], ["Ga", 0.3366, 0.1728, 0.5534], ["Ga", 0.507, 0.4964, 0.541], ["Ga", 0.6576, 0.8243, 0.5512], ["Ga", 0.5001, 0.9958, 0.5509], ["Ga", 0.6801, 0.3359, 0.5511], ["Ga", 0.8423, 0.6704, 0.5529], ["Ga", 0.8334, 0.1571, 0.5521], ["N", 0.1694, 0.6733, 0.536], ["N", 0.3348, 0.0055, 0.5384], ["N", 0.1672, 0.1743, 0.5389], ["N", 0.3429, 0.4998, 0.5345], ["N", 0.4916, 0.8231, 0.5374], ["N", 0.5077, 0.3294, 0.5372], ["N", 0.6742, 0.665, 0.5371], ["N", 0.8271, 0.9901, 0.5374], ["N", 0.6698, 0.1637, 0.538], ["N", 0.8472, 0.5064, 0.5385], ["N", 0.0013, 0.8333, 0.5367], ["N", 0.9924, 0.3246, 0.5359], ["Ga", 0.1666, 0.6682, 0.4982], ["Ga", 0.3339, 0.0009, 0.4999], ["Ga", 0.167, 0.1674, 0.4997], ["Ga", 0.3332, 0.5005, 0.4967], ["Ga", 0.499, 0.8325, 0.4994], ["Ga", 0.5008, 0.3292, 0.4984], ["Ga", 0.671, 0.6699, 0.4984], ["Ga", 0.8323, 0.9993, 0.4994], ["Ga", 0.6676, 0.1659, 0.4999], ["Ga", 0.8354, 0.5017, 0.4999], ["Ga", 0.9999, 0.8327, 0.499], ["Ga", 0.9971, 0.3313, 0.4982], ["N", 0.0, 0.5, 0.4861], ["N", 0.1667, 0.8333, 0.4861], ["N", 0.0, 0.0, 0.4861], ["N", 0.1667, 0.3333, 0.4861], ["N", 0.3333, 0.6667, 0.4861], ["N", 0.3333, 0.1667, 0.4861], ["N", 0.5, 0.5, 0.4861], ["N", 0.6667, 0.8333, 0.4861], ["N", 0.5, 0.0, 0.4861], ["N", 0.6667, 0.3333, 0.4861], ["N", 0.8333, 0.6667, 0.4861], ["N", 0.8333, 0.1667, 0.4861], ["Ga", 0.0, 0.5, 0.4478], ["Ga", 0.1667, 0.8333, 0.4478], ["Ga", 0.0, 0.0, 0.4478], ["Ga", 0.1667, 0.3333, 0.4478], ["Ga", 0.3333, 0.6667, 0.4478], ["Ga", 0.3333, 0.1667, 0.4478], ["Ga", 0.5, 0.5, 0.4478], ["Ga", 0.6667, 0.8333, 0.4478], ["Ga", 0.5, 0.0, 0.4478], ["Ga", 0.6667, 0.3333, 0.4478], ["Ga", 0.8333, 0.6667, 0.4478], ["Ga", 0.8333, 0.1667, 0.4478], ["N", 0.1667, 0.6667, 0.4353], ["N", 0.3333, 1.0, 0.4353], ["N", 0.1667, 0.1667, 0.4353], ["N", 0.3333, 0.5, 0.4353], ["N", 0.5, 0.8333, 0.4353], ["N", 0.5, 0.3333, 0.4353], ["N", 0.6667, 0.6667, 0.4353], ["N", 0.8333, 1.0, 0.4353], ["N", 0.6667, 0.1667, 0.4353], ["N", 0.8333, 0.5, 0.4353], ["N", 0.0, 0.8333, 0.4353], ["N", 1.0, 0.3333, 0.4353], ["Ga", 0.1667, 0.6667, 0.3969], ["Ga", 0.3333, 1.0, 0.3969], ["Ga", 0.1667, 0.1667, 0.3969], ["Ga", 0.3333, 0.5, 0.3969], ["Ga", 0.5, 0.8333, 0.3969], ["Ga", 0.5, 0.3333, 0.3969], ["Ga", 0.6667, 0.6667, 0.3969], ["Ga", 0.8333, 1.0, 0.3969], ["Ga", 0.6667, 0.1667, 0.3969], ["Ga", 0.8333, 0.5, 0.3969], ["Ga", 0.0, 0.8333, 0.3969], ["Ga", 1.0, 0.3333, 0.3969], ["N", 0.0, 0.5, 0.3844], ["N", 0.1667, 0.8333, 0.3844], ["N", 0.0, 0.0, 0.3844], ["N", 0.1667, 0.3333, 0.3844], ["N", 0.3333, 0.6667, 0.3844], ["N", 0.3333, 0.1667, 0.3844], ["N", 0.5, 0.5, 0.3844], ["N", 0.6667, 0.8333, 0.3844], ["N", 0.5, 0.0, 0.3844], ["N", 0.6667, 0.3333, 0.3844], ["N", 0.8333, 0.6667, 0.3844], ["N", 0.8333, 0.1667, 0.3844], ["Ga", 0.0, 0.5, 0.3461], ["Ga", 0.1667, 0.8333, 0.3461], ["Ga", 0.0, 0.0, 0.3461], ["Ga", 0.1667, 0.3333, 0.3461], ["Ga", 0.3333, 0.6667, 0.3461], ["Ga", 0.3333, 0.1667, 0.3461], ["Ga", 0.5, 0.5, 0.3461], ["Ga", 0.6667, 0.8333, 0.3461], ["Ga", 0.5, 0.0, 0.3461], ["Ga", 0.6667, 0.3333, 0.3461], ["Ga", 0.8333, 0.6667, 0.3461], ["Ga", 0.8333, 0.1667, 0.3461], ["N", 0.1667, 0.6667, 0.3335], ["N", 0.3333, 1.0, 0.3335], ["N", 0.1667, 0.1667, 0.3335], ["N", 0.3333, 0.5, 0.3335], ["N", 0.5, 0.8333, 0.3335], ["N", 0.5, 0.3333, 0.3335], ["N", 0.6667, 0.6667, 0.3335], ["N", 0.8333, 1.0, 0.3335], ["N", 0.6667, 0.1667, 0.3335], ["N", 0.8333, 0.5, 0.3335], ["N", 0.0, 0.8333, 0.3335], ["N", 1.0, 0.3333, 0.3335], ["H", 0.3333, 1.0, 0.3136], ["H", 0.1667, 0.1667, 0.3136], ["H", 0.3333, 0.5, 0.3136], ["H", 0.5, 0.8333, 0.3136], ["H", 0.6667, 0.6667, 0.3136], ["H", 0.6667, 0.1667, 0.3136], ["H", 0.8333, 0.5, 0.3136], ["H", 0.0, 0.8333, 0.3136], ["H", 1.0, 0.3333, 0.3136], ["Ga", 0.0027, 0.5055, 0.9975], ["Ga", 0.1639, 0.8351, 0.9994], ["Ga", 0.9968, 0.9984, 0.0011], ["Ga", 0.1616, 0.3309, 0.0097], ["Ga", 0.3273, 0.6676, 0.0004], ["Ga", 0.3353, 0.168, 0.999], ["Ga", 0.493, 0.5009, 0.9959], ["Ga", 0.6737, 0.8378, 0.9985], ["Ga", 0.5005, 0.9913, 0.9975], ["Ga", 0.6617, 0.3269, 0.9972], ["Ga", 0.8304, 0.6637, 0.0059], ["Ga", 0.8379, 0.1696, 0.9994], ["N", 0.1626, 0.6708, 0.0129], ["N", 0.3339, 0.0007, 0.0113], ["N", 0.1678, 0.165, 0.0131], ["N", 0.3299, 0.5002, 0.0133], ["N", 0.5014, 0.8277, 0.0124], ["N", 0.4984, 0.3365, 0.0107], ["N", 0.6626, 0.6637, 0.0116], ["N", 0.8353, 0.0026, 0.0133], ["N", 0.6657, 0.1622, 0.0116], ["N", 0.8306, 0.4957, 0.0116], ["N", 0.9972, 0.8319, 0.0134], ["N", 0.999, 0.3401, 0.0139], ["Ga", 0.1658, 0.6671, 0.0505], ["Ga", 0.3344, 0.9999, 0.0499], ["Ga", 0.1676, 0.1641, 0.0519], ["Ga", 0.3361, 0.503, 0.0515], ["Ga", 0.5007, 0.8335, 0.0502], ["Ga", 0.5004, 0.3344, 0.0494], ["Ga", 0.6641, 0.6666, 0.0505], ["Ga", 0.8327, 0.0003, 0.0508], ["Ga", 0.6657, 0.1653, 0.0497], ["Ga", 0.8327, 0.4971, 0.0505], ["Ga", 0.0011, 0.8338, 0.0516], ["Ga", 0.9967, 0.3343, 0.0519], ["N", 0.0, 0.5, 0.0634], ["N", 0.1667, 0.8333, 0.0634], ["N", 0.0, 0.0, 0.0634], ["N", 0.1667, 0.3333, 0.0634], ["N", 0.3333, 0.6667, 0.0634], ["N", 0.3333, 0.1667, 0.0634], ["N", 0.5, 0.5, 0.0634], ["N", 0.6667, 0.8333, 0.0634], ["N", 0.5, 0.0, 0.0634], ["N", 0.6667, 0.3333, 0.0634], ["N", 0.8333, 0.6667, 0.0634], ["N", 0.8333, 0.1667, 0.0634], ["Ga", 0.0, 0.5, 0.1017], ["Ga", 0.1667, 0.8333, 0.1017], ["Ga", 0.0, 0.0, 0.1017], ["Ga", 0.1667, 0.3333, 0.1017], ["Ga", 0.3333, 0.6667, 0.1017], ["Ga", 0.3333, 0.1667, 0.1017], ["Ga", 0.5, 0.5, 0.1017], ["Ga", 0.6667, 0.8333, 0.1017], ["Ga", 0.5, 0.0, 0.1017], ["Ga", 0.6667, 0.3333, 0.1017], ["Ga", 0.8333, 0.6667, 0.1017], ["Ga", 0.8333, 0.1667, 0.1017], ["N", 0.1667, 0.6667, 0.1143], ["N", 0.3333, 1.0, 0.1143], ["N", 0.1667, 0.1667, 0.1143], ["N", 0.3333, 0.5, 0.1143], ["N", 0.5, 0.8333, 0.1143], ["N", 0.5, 0.3333, 0.1143], ["N", 0.6667, 0.6667, 0.1143], ["N", 0.8333, 1.0, 0.1143], ["N", 0.6667, 0.1667, 0.1143], ["N", 0.8333, 0.5, 0.1143], ["N", 0.0, 0.8333, 0.1143], ["N", 1.0, 0.3333, 0.1143], ["Ga", 0.1667, 0.6667, 0.1526], ["Ga", 0.3333, 1.0, 0.1526], ["Ga", 0.1667, 0.1667, 0.1526], ["Ga", 0.3333, 0.5, 0.1526], ["Ga", 0.5, 0.8333, 0.1526], ["Ga", 0.5, 0.3333, 0.1526], ["Ga", 0.6667, 0.6667, 0.1526], ["Ga", 0.8333, 1.0, 0.1526], ["Ga", 0.6667, 0.1667, 0.1526], ["Ga", 0.8333, 0.5, 0.1526], ["Ga", 0.0, 0.8333, 0.1526], ["Ga", 1.0, 0.3333, 0.1526], ["N", 0.0, 0.5, 0.1651], ["N", 0.1667, 0.8333, 0.1651], ["N", 0.0, 0.0, 0.1651], ["N", 0.1667, 0.3333, 0.1651], ["N", 0.3333, 0.6667, 0.1651], ["N", 0.3333, 0.1667, 0.1651], ["N", 0.5, 0.5, 0.1651], ["N", 0.6667, 0.8333, 0.1651], ["N", 0.5, 0.0, 0.1651], ["N", 0.6667, 0.3333, 0.1651], ["N", 0.8333, 0.6667, 0.1651], ["N", 0.8333, 0.1667, 0.1651], ["Ga", 0.0, 0.5, 0.2035], ["Ga", 0.1667, 0.8333, 0.2035], ["Ga", 0.0, 0.0, 0.2035], ["Ga", 0.1667, 0.3333, 0.2035], ["Ga", 0.3333, 0.6667, 0.2035], ["Ga", 0.3333, 0.1667, 0.2035], ["Ga", 0.5, 0.5, 0.2035], ["Ga", 0.6667, 0.8333, 0.2035], ["Ga", 0.5, 0.0, 0.2035], ["Ga", 0.6667, 0.3333, 0.2035], ["Ga", 0.8333, 0.6667, 0.2035], ["Ga", 0.8333, 0.1667, 0.2035], ["N", 0.1667, 0.6667, 0.216], ["N", 0.3333, 1.0, 0.216], ["N", 0.1667, 0.1667, 0.216], ["N", 0.3333, 0.5, 0.216], ["N", 0.5, 0.8333, 0.216], ["N", 0.5, 0.3333, 0.216], ["N", 0.6667, 0.6667, 0.216], ["N", 0.8333, 1.0, 0.216], ["N", 0.6667, 0.1667, 0.216], ["N", 0.8333, 0.5, 0.216], ["N", 0.0, 0.8333, 0.216], ["N", 1.0, 0.3333, 0.216], ["H", 0.3333, 1.0, 0.236], ["H", 0.1667, 0.1667, 0.236], ["H", 0.3333, 0.5, 0.236], ["H", 0.5, 0.8333, 0.236], ["H", 0.6667, 0.6667, 0.236], ["H", 0.6667, 0.1667, 0.236], ["H", 0.8333, 0.5, 0.236], ["H", 0.0, 0.8333, 0.236], ["H", 1.0, 0.3333, 0.236], ["O", 0.222, 0.7138, 0.7698], ["O", 0.4778, 0.091, 0.6328], ["Ca", 0.4139, 0.2024, 0.7773], ["O", 0.2565, 0.8089, 0.7154], ["N", 0.5318, 0.9746, 0.6998], ["Ca", 0.2365, 0.5148, 0.6542], ["Ca", 0.6316, 0.2373, 0.8273], ["O", 0.6836, 0.1363, 0.915], ["O", 0.7627, 0.0826, 0.6518], ["O", 0.0602, 0.326, 0.6312], ["Ca", 0.2278, 0.4364, 0.9506], ["O", 0.2712, 0.2654, 0.6397], ["O", 0.6531, 0.3032, 0.9625], ["O", 0.8319, 0.3405, 0.8567], ["Ca", 0.976, 0.3579, 0.721], ["Ca", 0.0643, 0.157, 0.881], ["Ca", 0.8905, 0.8809, 0.7911], ["Ca", 0.3383, 0.8762, 0.6135], ["O", 0.2557, 0.78, 0.8459], ["O", 0.2096, 0.9873, 0.6283], ["N", 0.3413, 0.2155, 0.5889], ["O", 0.7041, 0.8512, 0.9634], ["N", 0.5806, 0.4625, 0.7166], ["O", 0.2765, 0.9667, 0.9181], ["O", 0.3842, 0.5386, 0.6843], ["O", 0.8766, 0.6283, 0.7317], ["Ca", 0.8425, 0.7827, 0.6647], ["O", 0.9592, 0.9571, 0.6336], ["Ca", 0.4984, 0.751, 0.9467], ["O", 0.8013, 0.3291, 0.6435], ["Ta", 0.1633, 0.0264, 0.825], ["O", 0.7329, 0.8256, 0.6961], ["Ca", 0.1053, 0.1955, 0.6045], ["O", 0.7301, 0.3045, 0.7101], ["Ca", 0.5314, 0.768, 0.6747], ["O", 0.005, 0.9806, 0.5845], ["Ta", 0.9286, 0.2717, 0.6568], ["O", 0.007, 0.5144, 0.9621], ["O", 0.0247, 0.448, 0.6773], ["Ta", 0.3893, 0.205, 0.6239], ["O", 0.1349, 0.842, 0.9634], ["Ca", 0.2901, 0.5967, 0.8331], ["O", 0.4841, 0.784, 0.8149], ["Ca", 0.4989, 0.6686, 0.7821], ["Ca", 0.0778, 0.8403, 0.7285], ["Ca", 0.8413, 0.3279, 0.9416], ["O", 0.7474, 0.1381, 0.8091], ["Ta", 0.7531, 0.4871, 0.7082], ["O", 0.6268, 0.6901, 0.6426], ["O", 0.841, 0.6866, 0.5893], ["Ca", 0.7351, 0.1971, 0.7673], ["O", 0.1533, 0.405, 0.8598], ["O", 0.0424, 0.6001, 0.8891], ["Ca", 0.7375, 0.7506, 0.7354], ["Ca", 0.0763, 0.1622, 0.7553], ["O", 0.991, 0.1939, 0.6849], ["O", 0.0636, 0.5161, 0.8127], ["O", 0.7144, 0.3575, 0.5856], ["Ca", 0.6025, 0.5943, 0.6046], ["O", 0.621, 0.7769, 0.5853], ["O", 0.4681, 0.038, 0.7533], ["O", 0.2786, 0.5016, 0.7934], ["Ta", 0.1005, 0.4682, 0.8903], ["Ca", 0.1332, 0.0928, 0.6685], ["Ca", 0.9592, 0.2802, 0.8279], ["Ca", 0.1615, 0.6942, 0.9376], ["Ca", 0.461, 0.2076, 0.7193], ["O", 0.3011, 0.2307, 0.7426], ["O", 0.8722, 0.1509, 0.7417], ["N", 0.8411, 0.0781, 0.8654], ["O", 0.4505, 0.5173, 0.9624], ["O", 0.9726, 0.7105, 0.6338], ["O", 0.9019, 0.2009, 0.9661], ["Ta", 0.1338, 0.5236, 0.7759], ["Ca", 0.6506, 0.9595, 0.8368], ["O", 0.9641, 0.9236, 0.7515], ["O", 0.8557, 0.1422, 0.5874], ["O", 0.0818, 0.1122, 0.8047], ["O", 0.0212, 0.0026, 0.9661], ["O", 0.0772, 0.875, 0.685], ["Ta", 0.7734, 0.1855, 0.8811], ["Ca", 0.3599, 0.4576, 0.7249], ["O", 0.7087, 0.6819, 0.7792], ["O", 0.7834, 0.5522, 0.6737], ["O", 0.5813, 0.0856, 0.8628], ["O", 0.1773, 0.4975, 0.5718], ["Ca", 0.8011, 0.4952, 0.6203], ["O", 0.6372, 0.3263, 0.7869], ["Ca", 0.7654, 0.9396, 0.6138], ["O", 0.2843, 0.7404, 0.652], ["Ca", 0.5035, 0.1168, 0.9391], ["O", 0.5111, 0.9837, 0.5857], ["O", 0.1782, 0.0579, 0.8611], ["O", 0.485, 0.9483, 0.9631], ["Ca", 0.3351, 0.8638, 0.8038], ["O", 0.0346, 0.8338, 0.8181], ["Ca", 0.7816, 0.0382, 0.7038], ["Ca", 0.0302, 0.6503, 0.8442], ["Ta", 0.4351, 0.8844, 0.7302], ["O", 0.3976, 0.1752, 0.6784], ["Ta", 0.1692, 0.0084, 0.9431], ["Ca", 0.3144, 0.9367, 0.6749], ["O", 0.2937, 0.6488, 0.9655], ["O", 0.0785, 0.0641, 0.9185], ["O", 0.3189, 0.1542, 0.9616], ["O", 0.1496, 0.8225, 0.5858], ["Ca", 0.7984, 0.5329, 0.7745], ["Ca", 0.6802, 0.1697, 0.6067], ["Ca", 0.5199, 0.4622, 0.6678], ["Ta", 0.0341, 0.8629, 0.6104], ["Ca", 0.3368, 0.9715, 0.8713], ["O", 0.504, 0.7617, 0.7413], ["Ca", 0.6122, 0.178, 0.6683], ["Ca", 0.0567, 0.6641, 0.6695], ["N", 0.9669, 0.2982, 0.905], ["Ca", 0.8709, 0.0325, 0.9405], ["O", 0.9389, 0.4344, 0.7641], ["O", 0.1654, 0.4301, 0.7459], ["O", 0.2521, 0.555, 0.9139], ["O", 0.5604, 0.3768, 0.6299], ["N", 0.3461, 0.0747, 0.8154]]}, "definitions": "The barrier for holes is the channel's valence edge less the insulator's, and that for electrons is the insulator's conduction edge less the channel's. By our own rule, the glass's valence edge passes over one filled level for every 20 anions, which in oxides usually puts it 0.2 to 0.7 eV under the highest, and with nitrogen can put it further. Its conduction edge passes over up to as many empty levels that are spread over fewer than ten atoms.", "run_times": ["r²SCAN and HSE06 on the channel's crystal (4 atoms): 11 s on 16 vCPUs (Intel Xeon).", "melt, quench and vibrations of the glass with PET-MAD, 6 runs (112 atoms): 2,282 to 2,369 s each on 4 vCPUs (AMD EPYC).", "r²SCAN relaxation of the glass in the DFT code, 6 runs (112 atoms): 209 to 995 s each on 16 vCPUs (AMD EPYC, Intel Xeon).", "levels of the glass in the DFT code, once with HSE06 and twice with dielectric-dependent PBE0, 6 runs (112 atoms): 305 to 668 s each on 16 vCPUs (AMD EPYC, Intel Xeon).", "melt and quench of the insulator on the channel with PET-MAD, 10 runs (289 atoms): 1,284 to 3,739 s each on 16 vCPUs (AMD EPYC).", "r²SCAN relaxation of the stack in the DFT code, 10 runs (379 atoms): 475 to 1,218 s each on 16 vCPUs (AMD EPYC, Intel Xeon)."]}